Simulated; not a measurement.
{"fragment": "AlH2(MeCp)", "formula": "AlC6H9", "abbreviations": {"MeCp": "methylcyclopentadienyl, C6H7"}, "face": "Al₃Sc(111)", "about": "Part of a network of reactions for the thermal atomic layer deposition of Al3Sc on itself. The slab was cut from the crystal at rev-vdW-DF2's lattice (a = 4.094 Å), and is 7.3 Å thick, with its lowest 50% of atoms held and Al and Sc outermost. In rev-vdW-DF2 it had the lowest surface energy of 9 endings of 5 low-index faces that aren't polar, each in its smallest cell, at chemical potentials midway between those of the film's equilibria with its two neighbouring solids. In rev-vdW-DF2's tests of this slab with Cl, CO and an adatom, a finer k-mesh than the energies' moved an energy of adsorption by up to 0.03 eV (2.3%), a wider cell (where the site was the same) by 0.04 eV (2.8%), and more held layers by 0.11 eV (7.6%), where the percentages are of those energies' mean size.", "method": "Plane-wave PAW DFT. rev-vdW-DF2 made the structures and vibrations, from starts that learned potentials proposed, and r²SCAN+rVV10, optB88-vdW and RPBE are single points on those structures. optB88-vdW is close kin to rev-vdW-DF2, so their agreement shows little, and RPBE has no dispersion, so it binds large fragments too weakly. A star marks what is adsorbed. Each fragment is alone in its cell on a clean face, where a film that grows is crowded and rough. Energies are electronic, with no zero-point energy unless they say so. The slab is Al48Sc16, with its lowest 32 atoms held, in a cell of 1.16 nm² by 25 Å, with a dipole correction. Its k-mesh is 2×2 shifted for structures and 3×3 shifted for energies, which are extrapolated from a Gaussian smearing of 0.2 eV. Each energy had a search for lower electronic states. rev-vdW-DF2's also tested for a magnet, and the other methods have spin only where it found one. Free molecules and solids were relaxed in rev-vdW-DF2 too, in cells and meshes of their own, and each method has one cutoff for them and the slab. Atoms count as bonded within 1.22 times the sum of their covalent radii plus 0.1 Å, and hollows of different stacking aren't told apart. Wavenumbers are with the slab held still, so by the reduced mass the stretch of a bond to one of its atoms is too low, by up to about half where that atom is much the lighter.", "search": "The learned potential PET-MAD relaxed 112 starts, which were made by docking it at random sites. It then tried 96 changes to the lowest. Another learned potential relaxed 144 more starts. DFT relaxed 5 of the proposed structures.", "known_errors": ["Against 9 binding energies of H, O and small molecules on Ru, Rh and Ir, derived from measurements, the mean absolute error was 0.33 eV (29% of the mean size) in rev-vdW-DF2, 0.49 (43%) in r²SCAN+rVV10, 0.33 (29%) in optB88-vdW and 0.29 (25%) in RPBE. In rev-vdW-DF2, all of them were too strong. RPBE's error is mostly that of NH₃ and two alkanes, which it binds too weakly or not at all. In rev-vdW-DF2, 7 differences between them of over 0.2 eV (0.61 on average) were 25% off, and 100% had the right sign. So rev-vdW-DF2 missed our pass mark (0.2 eV and 25%, with differences under 50% off and 85% right in sign). Trends between faces are barely tested. No measured case had a halogen, a precursor or a large ligand, or was on Mo or a compound.", "In all 26 whole reactions that were checked against tabulated enthalpies (of metal halides, carbonyls and RuO₄), all four methods put the way from the gaseous precursor to the film too far uphill, by a mean 1.6 to 1.9 eV a molecule (47% to 57% of the mean size). Their spread doesn't show this error, and how it's shared among the steps is unknown.", "A random 75 early fragments were searched again, about three times as hard and from another seed. In rev-vdW-DF2 that found a state over 0.1 eV lower (3% of a mean formation energy) in 6 of them, by at most 0.8 eV. The larger ones among them had had about 50 to 65 starts on PET-MAD, where later ones have 112."], "first_starts_that_became_something_else_on_PET-MAD": {"Al(MeCp)* + 2 H*": 20, "AlH(MeCp)* + H*": 18, "AlH(cyclo[C(CH3)CHCH2CHCH])*": 1}, "adsorption_energy_eV": {"reaction": "AlH2(MeCp)(g) → AlH2(MeCp)*", "rev-vdW-DF2": -1.81, "r²SCAN+rVV10": -1.96, "optB88-vdW": -1.81, "RPBE": -0.96, "range": "1.00 eV, 61% of their mean size (0.15 eV without RPBE)", "signs": "agree"}, "formation_energy_eV": {"reaction": "Al(solid) + 6 CH4(g) → AlH2(MeCp)* + 7.5 H2(g)", "rev-vdW-DF2": 5.28, "r²SCAN+rVV10": 5.99, "optB88-vdW": 5.12, "RPBE": 6.89, "range": "1.77 eV, 30% of their mean size (0.87 eV without RPBE)", "signs": "agree"}, "desorption": {"about": "Whole, by detailed balance with an ideal gas, assuming that every collision sticks with no barrier, on 15 sites a nm². It may react sooner. The adsorbate's atoms vibrate harmonically on a rigid slab, with imaginary modes and those under 50 cm⁻¹ raised to that, which understates the entropy of what is loosely bound.", "°C": [200, 300, 400], "rev-vdW-DF2_zero_point_change_on_adsorbing_eV": 0.03, "free_energy_of_adsorption_at_10_Pa_eV": {"rev-vdW-DF2": [-0.41, -0.13, 0.14], "r²SCAN+rVV10": [-0.57, -0.29, -0.01], "optB88-vdW": [-0.42, -0.13, 0.14], "RPBE": [0.44, 0.72, 0.99]}, "log10_rate_constant_per_s": {"rev-vdW-DF2": [-0.5, 2.7, 4.9], "r²SCAN+rVV10": [-2.2, 1.3, 3.7], "optB88-vdW": [-0.5, 2.7, 4.9], "RPBE": [8.5, 10.2, 11.3], "range": [10.7, 8.9, 7.6], "range_without_RPBE": [1.7, 1.4, 1.2]}}, "in_rev-vdW-DF2": {"bonded": "Al to 2 Al and 1 Sc; H to 1 Al; H to 1 Sc", "bonds_to_the_slab_Å": {"Al1–Al(s)": [2.76, 2.9], "Al1–Sc(s)": [2.86], "H15–Al(s)": [1.74], "H16–Sc(s)": [1.99]}, "own_bonds_Å": {"Al1–C6": 2.33, "C2–C6": 1.5, "Al1–C7": 2.26, "C6–C7": 1.43, "Al1–C9": 2.24, "C7–C9": 1.43, "Al1–C11": 2.25, "C9–C11": 1.42, "Al1–C13": 2.3, "C6–C13": 1.42, "C11–C13": 1.43, "Al1–H15": 1.81, "Al1–H16": 1.7}, "bader_charge_e": -0.53, "bader_charges_e": {"Al1": 1.8, "C2": 0.04, "C6": -0.14, "C7": -0.24, "C9": -0.22, "C11": -0.24, "C13": -0.21}, "work_function_eV": {"clean": 4.43, "with_it": 3.98}, "d_band_centre_of_the_bonded_atoms_when_clean_eV": 1.95, "largest_move_of_a_slab_atom_Å": 0.1, "wavenumbers_cm-1": "35 39 45 78 89 121 141 184 209 292 325 411 433 525 591 613 629 766 785 829 846 867 927 947 966 1017 1019 1037 1056 1145 1219 1223 1302 1333 1363 1370 1381 1404 1429 1446 1480 2936 2988 3010 3118 3127 3138 3151", "structure_Å": "Al1 0.00 0.00 2.19; C2 -2.78 -0.10 4.10; H3 -3.14 -0.16 5.14; H4 -3.43 0.59 3.55; H5 -2.89 -1.10 3.65; C6 -1.35 0.35 4.05; C7 -0.20 -0.42 4.40; H8 -0.22 -1.45 4.76; C9 0.96 0.37 4.18; H10 1.99 0.05 4.33; C11 0.55 1.62 3.66; H12 1.19 2.44 3.36; C13 -0.88 1.61 3.59; H14 -1.51 2.41 3.19; H15 1.61 -0.70 1.76; H16 -1.04 -1.27 1.76; Sc(s) -1.27 -0.96 -0.19; Al(s) 1.67 -1.04 0.05; Al(s) 0.12 1.58 -0.07"}, "doubts": ["Some of these results are doubtful; see the notes after them."], "notes_on_the_results": {"doubts": ["In DFT 2 of its 5 starts didn't stay whole, and the lowest of those became AlH(MeCp)* + H*, so this minimum may be a high and short-lived one, whose energy is no guide to how strongly the face binds it."]}, "run_times": ["a search for a fragment's poses with the learned potential PET-MAD (80 atoms): 939 s on 16 vCPUs (AMD EPYC).", "relaxations with a learned potential, and not DFT (80 atoms): 20 s on one shared H100.", "rev-vdW-DF2 relaxation of a slab, 6 runs (64 to 80 atoms): 17 to 690 s each on 16 vCPUs (AMD EPYC, Intel Xeon).", "rev-vdW-DF2 single point on a slab, with a search for lower electronic states, 3 runs (64 to 80 atoms): 14 to 255 s each on 16 vCPUs (AMD EPYC).", "r²SCAN+rVV10 single point on a slab, with a search for lower electronic states, 2 runs (64 to 80 atoms): 59 to 138 s each on 16 vCPUs (AMD EPYC).", "optB88-vdW single point on a slab, with a search for lower electronic states, 2 runs (64 to 80 atoms): 23 to 78 s each on 16 vCPUs (AMD EPYC).", "RPBE single point on a slab, with a search for lower electronic states, 2 runs (64 to 80 atoms): 12 to 34 s each on 16 vCPUs (AMD EPYC).", "rev-vdW-DF2 force constants of an adsorbate by finite differences in the DFT code, 3 runs (80 atoms): 273 to 495 s each on 16 vCPUs (AMD EPYC)."]}